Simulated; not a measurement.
{"formula": "Na2BSO4F3", "space_group": "P-1", "property": "lattice thermal conductivity", "of": {"temperature_K": 300}, "method": {"name": "the phonons' Boltzmann equation with three-phonon, four-phonon and isotope scattering, and wave-like tunnelling between branches, on forces from r²SCAN", "program": "The DFT code, and phono3py 4.13, with our own scripts for the force constants, the four-phonon rates and the isotopes' scattering", "known_error": "In our test of r²SCAN near 300 K on 7 crystals with such strongly damped phonons, it was typically a factor of 1.4 from the measured value, and mostly too low. Our first tests had four-phonon rates from the quartic constants alone. With this record's method, on r²SCAN's or r²SCAN+rVV10's forces from the DFT code, 68 crystals' conductivities near 300 K lay a median of 12% above their measured values, and missed them by a factor of 1.3 on average. Most of those have no molecular ion."}, "notes": ["The crystal is taken as perfectly ordered, and any mixing of its elements on one kind of site, as in a solid solution, would usually lower the conductivity, and greatly if their masses differ widely.", "The conductivity is a mean over directions, for the perfect lattice as it is at 0 K, whether or not that survives to this temperature.", "The force constants were fitted to the forces in 142 randomly displaced supercells, with Born charges found by perturbation theory with r²SCAN.", "The strongest bonds set the cubic forces' share, which says little of a loosely held atom.", "The carriers' medians are weighted by the heat that each mode carries, and that of the free path needn't be the product of the other two. These medians follow whichever modes still carry the heat, so more scattering can raise them.", "Branches are counted from the lowest at each wavevector.", "The phonons' mesh has 343 wavevectors, and a listed mode's share of the heat is that of all its equivalent wavevectors together. The modes nearest Γ also stand for the longer waves that the mesh misses, so their shares, and those of the lowest frequencies, depend on the mesh. The four-phonon rates are sampled at random, so the lifetime and share of a mode that is scattered mostly that way can be far off.", "Tunnelling between branches is in the conductivity, and is left out of the shares of the heat and of the medians.", "An element's sites are numbered in the order in which the structure lists them.", "Wavevectors q are in the reciprocal axes of the conventional cell.", "The remaining notes are on the crystal's structure and ground state.", "The gap in r²SCAN is typically 20 to 30% too narrow, by our tests."], "caution": "Some of these results are doubtful; see the notes after them.", "structure": {"cell": {"a": 6.567, "b": 6.574, "c": 6.594, "alpha": 83.92, "beta": 66.82, "gamma": 83.27}, "sites": [["Na", "2i", 0.2386, 0.4155, 0.2644], ["Na", "2i", 0.2263, 0.8488, 0.8895], ["B", "2i", 0.3395, 0.8848, 0.3562], ["S", "2i", 0.269, 0.354, 0.775], ["O", "2i", 0.1487, 0.2022, 0.9467], ["O", "2i", 0.1437, 0.4504, 0.6462], ["O", "2i", 0.3501, 0.5031, 0.8702], ["O", "2i", 0.4745, 0.2391, 0.6042], ["F", "2i", 0.1778, 0.9196, 0.5633], ["F", "2i", 0.2593, 0.7812, 0.2316], ["F", "2i", 0.4103, 0.0737, 0.2405]], "relaxed_in": "r²SCAN", "starting_structure": "a calculated one from the Materials Project"}, "values": {"conductivity_W_per_m_K": 1.2, "conductivity_by_axis_W_per_m_K": {"a": 1.0, "b": 1.3, "c": 1.3}, "principal_conductivities_W_per_m_K": [0.92, 1.3, 1.3], "isotopically_pure_conductivity_W_per_m_K": 1.2, "conductivity_in_100_nm_grains_W_per_m_K": 1.1, "conductivity_by_axis_within_one_100_nm_grain_W_per_m_K": {"a": 0.94, "b": 1.2, "c": 1.2}, "frequency_below_which_heat_is_carried_in_100_nm_grains_cm-1": {"50%": 54, "90%": 172}, "percent_of_heat_by_the_lowest_three_branches_in_100_nm_grains": 66, "lattice_thermal_diffusivity_mm2_per_s": 0.5, "isochoric_heat_capacity_MJ_per_m3_K": 2.38, "heat_carriers": {"median_free_path_nm": 4.9, "median_speed_km_per_s": 2.2, "median_lifetime_ps": 2.0, "percent_of_heat_capacity_that_carries_half_the_heat": 1.2}, "frequency_below_which_heat_is_carried_cm-1": {"50%": 51, "90%": 153}, "percent_of_heat_by_frequency_cm-1": {"0 to 50": 49, "50 to 100": 32, "100 to 150": 9, "150 to 200": 3, "200 to 250": 2, "250 to 300": 0, "over 300": 5}, "percent_of_heat_by_branch": {"1": 27, "2": 23, "3": 19, "4": 4, "5": 3, "6": 2, "7 to 66": 21}, "modes_that_carry_the_most_heat": [{"branch": 1, "at": "q = (0, 0, 1/7)", "equivalent_wavevectors": 2, "frequency_cm-1": 15, "speed_km_per_s": 2.4, "lifetime_ps": 23, "percent_of_heat": 2.8}, {"branch": 2, "at": "q = (0, 1/7, 0)", "equivalent_wavevectors": 2, "frequency_cm-1": 18, "speed_km_per_s": 2.5, "lifetime_ps": 19, "percent_of_heat": 2.4}, {"branch": 2, "at": "q = (0, 0, 1/7)", "equivalent_wavevectors": 2, "frequency_cm-1": 20, "speed_km_per_s": 2.5, "lifetime_ps": 18, "percent_of_heat": 2.3}, {"branch": 1, "at": "q = (0, 1/7, 0)", "equivalent_wavevectors": 2, "frequency_cm-1": 15, "speed_km_per_s": 2.1, "lifetime_ps": 25, "percent_of_heat": 2.2}, {"branch": 3, "at": "q = (0, 0, 1/7)", "equivalent_wavevectors": 2, "frequency_cm-1": 38, "speed_km_per_s": 4.9, "lifetime_ps": 4.1, "percent_of_heat": 2.1}, {"branch": 3, "at": "q = (1/7, 0, 1/7)", "equivalent_wavevectors": 2, "frequency_cm-1": 43, "speed_km_per_s": 4.8, "lifetime_ps": 3.8, "percent_of_heat": 1.9}, {"branch": 3, "at": "q = (0, 1/7, 0)", "equivalent_wavevectors": 2, "frequency_cm-1": 38, "speed_km_per_s": 4.7, "lifetime_ps": 3.8, "percent_of_heat": 1.7}, {"branch": 1, "at": "q = (1/7, 0, 0)", "equivalent_wavevectors": 2, "frequency_cm-1": 16, "speed_km_per_s": 2.2, "lifetime_ps": 16, "percent_of_heat": 1.7}], "heat_capacity_weighted_anharmonic_linewidth_percent_of_frequency": 5.2, "cubic_forces_at_classical_thermal_displacements_percent_of_harmonic": 14, "four_phonon_percent_of_heat_carrying_phonons_scattering": 16, "tunnelling_percent_of_conductivity": 31}, "ground_state": {"method": "r²SCAN", "program": "dft", "energy_above_hull_meV_per_atom": 0, "magnetic_order": "none"}, "notes_on_the_results": {"notes": ["The isotopes' scattering is by Tamura's formula, with each atom's density of modes from our own sum over 15,151 wavevectors, in place of phono3py's widths.", "The four-phonon rates are our own sum of the golden rule. Beside the quartic constants, their amplitude has the cubic ones in second order, which cancel much of the quartic term where stiff bonds swing.", "Resonances, which the three-phonon rates already count, are subtracted from the four-phonon ones, and a rate that then falls below zero is set to zero.", "The direction of the lowest principal value lies 7° from the normal to b and c.", "The conductivity would be 16% higher without four-phonon scattering, and 1% lower in the relaxation-time approximation.", "Our own correction for the longest sound waves, which phono3py's mesh samples poorly, gives 10% of the conductivity.", "The grains' walls are taken to scatter every phonon. The conductivity in grains includes 0.36 W/(m K) of tunnelling, which was calculated again with the walls' scattering added to the modes' widths. The values by axis within one grain include tunnelling.", "Tunnelling isn't calculated again for the mean values without four-phonon scattering and with one isotope of each element, but is held at 0.36 W/(m K).", "By the fitted force constants, the lowest optical mode at Γ is 60 cm⁻¹, with 35% of its kinetic energy on Na (18% on Na2 and 17% on Na1), 31% on O (14% on O3 and 12% on O2) and 25% on F (13% on F1); and the lowest mode of the waves that double the cell, at q = (0, 0, 1/2), is 36 cm⁻¹, with 30% of its kinetic energy on F (14% on F3), 28% on O, 23% on Na (14% on Na2) and 14% on S. Under 40 cm⁻¹ the fit can be off by tens of cm⁻¹, and can hide a weak instability. A mode can be low because its atoms are heavy, so these shares needn't show which atom is held most loosely.", "At 300 K its phonons are strongly damped. Heat then also shifts their frequencies, which is left out, and can change the value by a third or more.", "A separate calculation of its harmonic spectrum, by frozen waves, found no imaginary mode at its own wavevectors."]}, "run_times": {"this_property": ["Drawing of randomly displaced supercells: 4 s on 4 vCPUs (AMD EPYC).", "r²SCAN single point, 120 runs: from 5 s (110 atoms, 2 k-points) to 24 s (110 atoms, 2×2×2 k-mesh) on 16 vCPUs (AMD EPYC), summing to 22 min.", "r²SCAN single point, 26 runs: from 13 s to 17 s (both of those: 66 atoms, 4 k-points) on 4 vCPUs (AMD EPYC), summing to 6.7 min.", "r²SCAN DFPT permittivity and Born charges with their ground state (22 atoms, 48 k-points, further k-points of its own for the field's response): 16 s on 16 vCPUs (AMD EPYC).", "phono3py and our own script, phonon Boltzmann transport with three-phonon scattering and randomly sampled four-phonon processes, after a fit of force constants to given forces (22 atoms, 343 three-phonon q-points): 22 min on 16 vCPUs (AMD EPYC).", "Together these used 12 vCPU-hours."]}}